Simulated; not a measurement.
{"formula": "MgCu4In", "space_group": "F-43m", "property": "Bader charges", "method": {"name": "r²SCAN, with Bader's analysis of the density", "program": "our DFT code", "known_error": "In our tests on over 100 crystals, our DFT code's and VASP's mean charges of an element differed by 0.01 e in the median, and by about 0.3 e at most, in perchlorates, where our DFT code's match a calculation with all the electrons."}, "notes": ["A Bader charge is not an oxidation state: in a salt it's usually smaller, and in an alloy it also counts how the atoms share the space.", "Our own script averages the atoms' charges, and gives any maximum of the density on a bond between two like atoms of a non-metal or metalloid to those atoms.", "Electrons between the atoms, as in an electride, count as an atom's unless the density has a maximum there."], "values": {"mean_charges_e": {"Mg": 1.6, "Cu": -0.41, "In": 0.05}, "mean_basin_volumes_Å3": {"Mg": 5.9, "Cu": 14.8, "In": 20.3}}, "structure": {"cell": {"a": 6.987}, "sites": [["Mg", "4a", 0, 0, 0], ["Cu", "16e", 0.6253, 0.6253, 0.6253], ["In", "4c", 0.25, 0.25, 0.25]], "relaxed_in": "r²SCAN", "starting_structure": "a calculated one from the Materials Project"}, "ground_state": {"method": "r²SCAN", "program": "our DFT code", "energy_above_hull_meV_per_atom": 0, "magnetic_order": "none"}, "run_times": {"this_property": ["Our DFT code, r²SCAN single point with Bader charges (6 atoms, 1,024 k-points): 16 s on 4 vCPUs (AMD EPYC)."]}}